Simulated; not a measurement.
{"formula": "Sr2CaPt4Sb3", "space_group": "P-4m2", "property": "relaxed structure and formation energy", "method": {"name": "r²SCAN", "program": "our DFT code", "known_error": "On compounds other than oxides and halides in our tests, it missed measured formation enthalpies by 0.06 eV per atom and volumes by 1.6% on average. Its competing phases and elements may have used any of our builds. Put on one zero, their energies agreed within 0.13 meV per atom in nine of ten, but about one magnetic run in fifty ended in another state."}, "notes": ["A learned potential took the relaxation's first steps, and DFT finished it. No distortion of lower symmetry was looked for, except any that an order of spins or orbitals brings, so the crystal may be unstable against one.", "The values with spin–orbit coupling rest on a further run, with no atom moved. All the others leave it out. In our tests on six compounds, our DFT code and VASP differed by 0.01 eV per atom on average in the coupling's effect on the formation energy.", "The hull is built from a list of measured and predicted phases of these elements, in the same method. Most of those were relaxed by a learned potential and then loosely by DFT, which in a few left the potential's cell as it was.", "In our tests the cohesive energies of 22 transition metals missed by 0.4 eV per atom on average, and a compound carries its elements' errors in proportion.", "The states at the Fermi level are averaged over about 0.1 eV.", "A label such as Pt1 counts that element's sites, in the structure's order.", "The formation energy is relative to fcc Sr (ferromagnetic in r²SCAN, unlike the real metal; the moments lower that metal by about 8 meV per Sr atom), fcc Ca, fcc Pt and rhombohedral Sb.", "Our list of phases has no other structure of this formula, so none was compared."], "values": {"formation_energy_eV_per_atom": -0.934, "energy_above_hull_meV_per_atom": 88, "cohesive_energy_eV_per_atom": 4.54, "band_gap_eV": 0.0, "states_at_fermi_level_per_eV_per_atom": 0.45, "unenhanced_sommerfeld_coefficient_mJ_per_K2_per_mol_of_atoms": 1.05, "density_g_per_cm3": 9.5, "volume_Å3_per_atom": 23.79, "magnetic_order": "none", "formation_energy_with_spin_orbit_eV_per_atom": -0.897, "band_gap_with_spin_orbit_eV": 0.0, "states_at_fermi_level_with_spin_orbit_per_eV_per_atom": 0.45, "dimensions_of_bonding": 3, "is_polar": false, "nearest_neighbours_Å": {"Pt–Sb": 2.59, "Ca–Pt": 2.8, "Sr–Pt": 3.44}, "neighbours": {"Sr": "8 Pt (4 at 3.44 and 4 at 3.57 Å), 6 Sb (4 at 3.49 and 2 at 3.78 Å) and 2 Ca at 3.78 Å [1 more Sb at 3.90 Å]", "Ca": "4 Pt at 2.80 Å, 4 Sb at 3.28 Å and 4 Sr at 3.78 Å [distorted cuboctahedron]", "Pt1 and Pt2": "4 Sb at 2.69 Å, 4 Pt at 3.28 Å and 4 Sr at 3.44 Å", "Pt3": "3 Sb (1 at 2.59 and 2 at 2.80 Å), 2 Ca at 2.80 Å and 4 Sr at 3.57 Å", "Sb1": "4 Pt at 2.80 Å, 4 Ca at 3.28 Å and 4 Sr at 3.78 Å [distorted cuboctahedron]", "Sb2": "5 Pt (1 at 2.59 and 4 at 2.69 Å) and 4 Sr at 3.49 Å [1 more Sr at 3.90 Å]"}, "lowest_mixture_of_other_formulas": [{"formula": "SrPtSb", "space_group": "I4_1md", "share_of_atoms": 0.562, "formation_energy_eV_per_atom": -1.09, "structure_is_from": "Alexandria"}, {"formula": "CaPt2", "space_group": "Fd-3m", "share_of_atoms": 0.188, "formation_energy_eV_per_atom": -1.024, "structure_is_from": "the Materials Project"}, {"formula": "SrPt4Sb6", "space_group": "C2/c", "share_of_atoms": 0.138, "formation_energy_eV_per_atom": -0.691, "structure_is_by_analogy": true}, {"formula": "CaPtSb", "space_group": "Pnma", "share_of_atoms": 0.113, "formation_energy_eV_per_atom": -1.086, "structure_is_from": "the Materials Project"}], "energy_above_that_mixture_meV_per_atom": 88}, "structure": {"cell": {"a": 4.639, "c": 11.054}, "sites": [["Sr", "2g", 0, 0.5, 0.2702], ["Ca", "1a", 0, 0, 0], ["Pt", "1c", 0.5, 0.5, 0.5], ["Pt", "1d", 0, 0, 0.5], ["Pt", "2g", 0, 0.5, 0.8574], ["Sb", "1b", 0.5, 0.5, 0], ["Sb", "2g", 0, 0.5, 0.6227]], "relaxed_in": "r²SCAN", "before_relaxation": {"source": "a calculated one from the Alexandria database", "space_group": "P-4m2", "cell": {"a": 4.658, "c": 11.201}, "sites": [["Sr", "2g", 0, 0.5, 0.2707], ["Ca", "1a", 0, 0, 0], ["Pt", "1c", 0.5, 0.5, 0.5], ["Pt", "1d", 0, 0, 0.5], ["Pt", "2g", 0, 0.5, 0.8564], ["Sb", "1b", 0.5, 0.5, 0], ["Sb", "2g", 0, 0.5, 0.6232]]}}, "notes_on_the_results": {"notes": ["No lower state came from starting with parallel or opposed spins."]}, "run_times": {"relaxation_and_ground_state": ["The learned potential PET-MAD, first guess at the structure, which DFT may not use (10 atoms): 16 s on 4 vCPUs (Intel Xeon).", "Our DFT code, r²SCAN single point, 8 runs: from 17 s (10 atoms, 128 k-points, light settings) to 69 s (20 atoms, 64 k-points, spin-polarised, light settings) on 4 vCPUs (Intel Xeon), summing to 5.6 min.", "Our DFT code, r²SCAN single point, 2 runs (20 atoms, 64 k-points, spin-polarised, light settings): 19 to 22 s each on 16 vCPUs (AMD EPYC).", "Our DFT code, r²SCAN relaxation (10 atoms, 192 k-points, 5 steps): 9 s on 16 vCPUs (AMD EPYC).", "Our DFT code, r²SCAN single point with band energies (10 atoms, 196 k-points, bands at 93 k-points): 9 s on 16 vCPUs (AMD EPYC).", "Our DFT code, r²SCAN single point with density of states (10 atoms, 147 k-points, 1,176-point k-mesh for the density of states): 25 s on 16 vCPUs (Intel Xeon).", "Our DFT code, r²SCAN+SOC single point with density of states (10 atoms, 147 k-points, 1,176-point k-mesh for the density of states): 31 s on 16 vCPUs (AMD EPYC).", "Together these used 54 vCPU-minutes."]}}